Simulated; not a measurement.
{"formula": "Cs2CuCl4", "space_group": "Pnma", "property": "relaxed structure and ground state", "method": {"name": "r²SCAN", "program": "dft", "in_general": "The crystal is relaxed with density functional theory in a plane-wave PAW code, using r²SCAN, a meta-GGA functional, with spin. DFT starts from a learned potential's guess (PET-MAD or PET-OMat) where that lies near the starting structure, and from the starting structure too where the guess goes far. A few collinear magnetic orders are tried wherever a moment survives, and the relaxation keeps the starting symmetry unless such an order lowers it. All this is at 0 K, for perfectly ordered crystals, without zero-point energy, spin–orbit coupling, a Hubbard U or long-range dispersion forces."}, "structure": {"cell": {"a": 9.832, "b": 7.632, "c": 12.358}, "sites": [["Cs", "4c", 0.0096, 0.25, 0.1724], ["Cs", "4c", 0.1328, 0.25, 0.6038], ["Cu", "4c", 0.2311, 0.25, 0.9177], ["Cl", "4c", 0.0068, 0.25, 0.8781], ["Cl", "4c", 0.3471, 0.25, 0.0749], ["Cl", "8d", 0.2096, 0.0145, 0.358]], "relaxed_in": "r²SCAN", "starting_structure": "a measured one from the Crystallography Open Database", "before_relaxation": {"space_group": "Pnma", "cell": {"a": 9.76, "b": 7.609, "c": 12.397}, "sites": [["Cs", "4c", 0.0056, 0.25, 0.1748], ["Cs", "4c", 0.134, 0.25, 0.6032], ["Cu", "4c", 0.2305, 0.25, 0.9181], ["Cl", "4c", 0.0054, 0.25, 0.8812], ["Cl", "4c", 0.343, 0.25, 0.0751], ["Cl", "8d", 0.2063, 0.0112, 0.3556]]}}, "values": {"volume_Å3_per_atom": 33.12, "density_g_per_cm3": 3.37, "formation_energy_eV_per_atom": -1.661, "cohesive_energy_eV_per_atom": 3.15, "band_gap_eV": 0.79, "least_direct_gap_eV": 0.79, "magnetic_order": "ferromagnetic", "net_spin_moment_μB_per_formula_unit": 1.0, "largest_atomic_spin_moment_μB": 0.58}, "measured": ["Measured at an unlisted temperature: a = 9.760 Å, b = 7.609 Å and c = 12.397 Å (McGinnety, Journal of the American Chemical Society 94, 8406, 1972; COD 4124510). The relaxed volume is 0.7% larger. In the measured cell, the relaxed fractional coordinates put every atom within 0.06 Å of its measured place."], "notes_on_the_results": {"notes": ["Relaxed Cs₂CuCl₄: space group Pnma, 28 atoms in the primitive cell, 33.12 Å³ per atom, 3.37 g/cm³", "Neighbours: Cs1 has 9 Cl at 3.47 to 3.87 Å and 1 Cu at 3.83 Å. Cs2 has 11 Cl at 3.57 to 4.04 Å and 2 Cu at 3.96 and 4.00 Å. Cu has 4 Cl (2 at 2.23, 1 at 2.25 and 1 at 2.26 Å) [CuCl₄, with angles of 99, 101, 130 and 133°]. Cl1 has 1 Cu at 2.26 Å and 5 Cs at 3.61 to 3.87 Å. Cl2 has 1 Cu at 2.25 Å and 5 Cs at 3.51 to 3.84 Å. Cl3 has 1 Cu at 2.23 Å and 5 Cs at 3.47 to 4.04 Å.", "DFT ends in this structure both from the starting structure and from a learned potential's guess.", "Formation energy: −1.661 eV per atom, from bcc Cs (space group Im-3m), fcc Cu (space group Fm-3m) and Cl₂ molecules.", "Magnetism: undecided, since the lowest states are too close to rank with confidence. One has opposed spins and no net moment, and the results here are for another, which is ferromagnetic, with a net moment of 1.00 μB per formula unit (μ₀M = 0.050 T). The moments within atomic spheres, whose radii are about 0.4 of each atom's shortest bond and so grow with it, are Cu 0.58, Cl1 0.07, Cl2 0.08, Cl3 0.07 μB.", "No state is clearly lower than this one, of those found from ten collinear starts. On the structure relaxed from parallel spins, rougher runs with fewer k-points give the states these energies in meV per Cu, by the share of Cu–Cu pairs that are opposed: half at 6.27 Å and all at 6.43 Å, −0.7; half at 6.27 Å and half at 6.43 Å, −0.7; half at 6.27 Å and none at 6.43 Å, −0.7; all at 6.27 Å and none at 6.43 Å, −0.4; parallel, 0. With the full k-points, and relaxed only where that promised a gain, the best other state lies 0.7 meV per Cu lower. That is within these runs' error, and here parallel spins are shown. The gap depends on the order: in r²SCAN and on the same k-points, the other state, with opposed spins and no net moment, has a gap that is 0.18 eV wider. The list leaves out further states, from −0.3 up.", "Band gap (r²SCAN): 0.79 eV, direct, at Γ. Both edges belong to the minority spin."]}, "run_times": {"this_calculation": ["The learned potential PET-MAD, first guess at the structure, which DFT may not use (28 atoms): 10 s on 4 vCPUs (AMD EPYC).", "r²SCAN single point, 3 runs (28 atoms): from 14 s (18 k-points, light settings) to 49 s (12 k-points, spin-polarised) on 4 vCPUs (AMD EPYC), summing to 1.9 min.", "r²SCAN single point, 16 runs (spin-polarised): from 10 s (28 atoms, 18 k-points, light settings) to 54 s (56 atoms, 24 k-points) on 16 vCPUs, summing to 6.5 min.", "r²SCAN relaxation, 2 runs (28 atoms, spin-polarised): 14 s (12 k-points, 3 steps) and 54 s (24 k-points, 6 steps) on 16 vCPUs (AMD EPYC).", "r²SCAN single point with band energies, 2 runs (28 atoms, 48 k-points, spin-polarised): 28 s (bands at 4 k-points) and 72 s (bands at 57 k-points) on 16 vCPUs (AMD EPYC).", "Together these used 2.6 vCPU-hours."]}}